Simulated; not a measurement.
{"formula": "KSbTeO6", "space_group": "P312", "property": "relaxed structure and formation energy", "method": {"name": "r²SCAN", "program": "our DFT code", "known_error": "On oxides and halides in our tests, it missed measured formation enthalpies by 0.07 eV per atom and volumes by 1% on average. Its competing phases and elements may have used any of our builds. Put on one zero, their energies agreed within 0.13 meV per atom in nine of ten, but about one magnetic run in fifty ended in another state."}, "notes": ["A learned potential took the relaxation's first steps, and DFT finished it. No distortion of lower symmetry was looked for, except any that an order of spins or orbitals brings, so the crystal may be unstable against one.", "The values with spin–orbit coupling rest on a further run, with no atom moved. All the others leave it out. In our tests on six compounds, our DFT code and VASP differed by 0.01 eV per atom on average in the coupling's effect on the formation energy.", "The hull is built from a list of measured and predicted phases of these elements, in the same method. Most of those were relaxed by a learned potential and then loosely by DFT, which in a few left the potential's cell as it was.", "The formation energy is relative to bcc K, rhombohedral Sb, trigonal Te and O₂ molecules.", "The gap in r²SCAN is typically 20 to 30% too narrow, by our tests."], "values": {"formation_energy_eV_per_atom": -1.497, "energy_above_hull_meV_per_atom": 0, "cohesive_energy_eV_per_atom": 4.02, "band_gap_eV": 3.5, "gap_is_direct": false, "least_direct_gap_eV": 3.68, "density_g_per_cm3": 4.48, "volume_Å3_per_atom": 15.85, "magnetic_order": "none", "formation_energy_with_spin_orbit_eV_per_atom": -1.485, "band_gap_with_spin_orbit_eV": 3.51, "least_direct_gap_with_spin_orbit_eV": 3.68, "dimensions_of_bonding": 3, "is_polar": false, "nearest_neighbours_Å": {"Te–O": 1.94, "Sb–O": 2.0, "K–O": 2.76}, "neighbours": {"K": "6 O at 2.76 Å [KO₆ octahedron, angles 78 to 103°]", "Sb": "6 O at 2.00 Å [SbO₆ octahedron, angles 78 to 98°]", "Te": "6 O at 1.94 Å [TeO₆ octahedron, angles 81 to 98°]", "O": "1 Te at 1.94 Å, 1 Sb at 2.00 Å (Te–O–Sb 100°) and 1 K at 2.76 Å"}, "lowest_mixture_of_other_formulas": [{"formula": "KTe2O6", "space_group": "C2/m", "share_of_atoms": 0.5, "formation_energy_eV_per_atom": -1.263, "structure_is_from": "the Materials Project"}, {"formula": "KSb5O13", "space_group": "P2_1/m", "share_of_atoms": 0.264, "formation_energy_eV_per_atom": -1.573, "structure_is_from": "the Materials Project"}, {"formula": "KSbO3", "space_group": "Pn-3", "share_of_atoms": 0.208, "formation_energy_eV_per_atom": -1.786, "structure_is_from": "the Materials Project"}, {"formula": "O2", "space_group": "C2/m", "share_of_atoms": 0.028, "formation_energy_eV_per_atom": -0.028, "structure_is_from": "the Materials Project"}], "energy_above_that_mixture_meV_per_atom": -77}, "structure": {"cell": {"a": 5.247, "c": 5.983}, "sites": [["K", "1a", 0, 0, 0], ["Sb", "1d", "1/3", "2/3", 0.5], ["Te", "1f", "2/3", "1/3", 0.5], ["O", "6l", 0.3867, 0.0083, 0.6836]], "relaxed_in": "r²SCAN", "before_relaxation": {"source": "a guess, made by putting other elements into a known structure and scaling its cell", "space_group": "P312", "cell": {"a": 5.224, "c": 6.324}, "sites": [["K", "1a", 0, 0, 0], ["Sb", "1d", "1/3", "2/3", 0.5], ["Te", "1f", "2/3", "1/3", 0.5], ["O", "6l", 0.3903, 0.0082, 0.6745]]}}, "notes_on_the_results": {"notes": ["Through its 6 O, Sb shares edges with 3 Te. Through its 6 O, Te shares edges with 3 Sb. That count leaves out K.", "Another structure of this formula, one from Alexandria in space group P-31c, is level with the crystal, and has nearly the same volume.", "No moments survive from a start with parallel spins.", "The band gap is indirect, from a point near k = (0.66, −0.32, 0.24) to Γ. The least direct gap lies at Γ. Here k is in the reciprocal axes of the conventional cell."]}, "run_times": {"relaxation_and_ground_state": ["The learned potential PET-MAD, first guess at the structure, which DFT may not use (9 atoms): 15 s on 4 vCPUs (Intel Xeon).", "Our DFT code, r²SCAN single point, 3 runs (9 atoms): from 6 s (4×4×4 k-mesh) to 9 s (81 k-points, spin-polarised) on 4 vCPUs, summing to 22 s.", "Our DFT code, r²SCAN relaxation (9 atoms, 81 k-points, 5 steps): 8 s on 4 vCPUs (AMD EPYC).", "Our DFT code, r²SCAN single point with band energies, 3 runs (9 atoms, 81 k-points): from 7 s (bands at 15 k-points) to 17 s (bands at 67 k-points) on 4 vCPUs, summing to 31 s.", "Our DFT code, r²SCAN+SOC single point with band energies (9 atoms, 4×4×4 k-mesh, bands at 10 k-points): 14 s on 4 vCPUs (AMD EPYC).", "Together these used 6.0 vCPU-minutes."]}}